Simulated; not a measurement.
{"material": "amorphous SiO₂/largely crystalline HfO₂ with an oxide layer of 50% Dy and 50% W", "family": "dipole layers between amorphous silica and largely crystalline hafnia", "design": {"dopant": "Dy", "codopant": "W", "share": 50}, "added_cations_1e14_per_cm2": {"Dy": 3.63, "W": 3.63}, "method": "Learned potentials made this structure. NEP89 quenched the two films, and PET-MAD relaxed them, and then, with every mass set to 25 u, melted the middle of the stack at 5000 K, held it at 3200 K for 4.5 ps, cooled it to 1400 K in 9 ps and then to 100 K, and relaxed it. r²SCAN in our DFT code at 500 eV (PAW, Γ point, dipole correction) then relaxed it for up to 12 steps, towards 0.12 eV/Å. Atoms tagged 0 stayed where the potentials put them, and those tagged 2 moved as one body. The undoped stacks' and crystalline oxides' values were calculated beforehand in our DFT code, with the same PAW files. A threshold shift is the vacuum step of a blank, which is the same stack with a layer of HfO₂, less this stack's. The learned potential is poor for open 4f shells, so it melted Y in place of Dy, and only the DFT relaxation tells the two apart. There Dy is trivalent, with its 4f electrons held in the core, so their levels are left out of the gap.", "check_against_measurements": "This method missed its check: for six elements, differences between mean shifts were 0.32 V off, where 0.25 was allowed and predicting no change gives 0.44. That supports a large change's direction, and not its size. The other quantities are unchecked. Measured with Dy alone, in other stacks: about −0.25 V from a 1 nm cap, of which an unknown share reached the interface (Van Elshocht et al., Journal of Vacuum Science and Technology B 27, 209, 2009). No measured shift was compared for W.", "limits": "There is no silicon channel, gate metal or fixed charge, and the layer was put at the interface by hand. The potentials have no explicit long-range electrostatics. PET-MAD's energies favour large dipoles more than r²SCAN's do, so it probably exaggerates differences between layers. The slab's free faces can set its gap. The melt's height is fixed by an assumed volume for each oxide, which the added thickness mostly repeats.", "note": "This is one small glass. Its step scatters from glass to glass by 0.6 to 1.2 V, depending on the layer, so only the mean of many is a prediction. A state's shares are as our DFT code divides it among the atoms, and another division would give other shares.", "caution": "Some of these results are doubtful; see the notes after them.", "zero_of_the_shifts": "The blank only adds HfO₂ to HfO₂, which should shift nothing, yet its vacuum step lies 0.26 ± 0.05 V from that of the stack with no layer, for an unknown cause. So the zero of these shifts is unsure by about that much, and those from the blank were mostly more negative than the measured ones.", "threshold_shift_of_all_cells_V": {"mean": -0.297, "standard_error": 0.073, "cells": 128, "mean_from_the_stack_with_no_layer": -0.032}, "r2SCAN": {"vacuum_step_hafnia_less_silica_eV": -0.527, "slab_gap_eV": 3.047, "highest_filled_state_shares": {"O": 0.95, "Si": 0.0, "Hf": 0.04, "Dy": 0.0, "W": 0.0}, "lowest_empty_state_shares": {"O": 0.39, "Si": 0.01, "Hf": 0.03, "Dy": 0.01, "W": 0.56}, "threshold_shift_V": -0.855, "largest_force_left_eV_per_angstrom": 0.088, "dopants": {"Dy": {"effective_coordination_number": 5.9, "oxygen_bond_angstrom": 2.278, "share_of_its_oxygens_on_Si": 0.09, "share_of_its_oxygens_on_Hf": 0.68}, "W": {"effective_coordination_number": 4.48, "oxygen_bond_angstrom": 1.831, "share_of_its_oxygens_on_Si": 0.22, "share_of_its_oxygens_on_Hf": 0.44}}, "Si_O_Si_bridges": 45, "oxygens_on_one_Si": 6, "O_O_bonds": 0}, "structure_from_the_learned_potentials": {"cell_angstrom": [10.5, 10.5, 30.0], "elements": "O O O O O O O O Si O Si O O O Si O Si O O Si O Si O O Si Si Si O O O Si O O O Si O Si O O O Si O O O O O O O O Si Si Si Si O Si O O O O Si O O Si O Si O Si O O O Si Si Hf O O Hf Hf O O O O Hf O O O O O Hf O Hf O O O O Hf O O Hf O Hf O Hf O O O O O O Hf O O O O Hf Hf Hf O Hf O O Hf O O O Hf O Hf O O O Hf Hf O O Hf O Hf O O O Hf O Hf O O O O Dy O O O W O Dy O O O O W Dy O W O O W O O Dy O O", "tags": "00101010110110110010100000011110010101010110100010100010111100111010101121212222121221211112112121121212221122221211212211212212212211211112121111111111111111111111111111", "positions_angstrom": [[5.346, 7.885, 5.55], [6.791, 5.822, 5.951], [6.884, 0.545, 10.702], [0.037, 2.566, 6.766], [8.422, 4.495, 16.723], [3.437, 4.273, 8.185], [8.268, 4.938, 12.722], [1.665, 0.792, 5.798], [4.153, 8.94, 11.544], [7.121, 0.764, 13.473], [1.586, 2.216, 6.56], [7.441, 5.111, 10.118], [10.231, 0.494, 12.336], [2.336, 8.826, 7.296], [7.493, 10.148, 9.456], [1.83, 3.662, 9.97], [7.77, 0.373, 6.399], [4.191, 5.452, 5.927], [0.753, 0.781, 10.25], [1.474, 7.513, 7.773], [4.955, 1.484, 12.259], [8.383, 5.905, 6.22], [7.542, 0.557, 7.994], [5.347, 9.317, 7.747], [9.937, 8.491, 6.01], [5.214, 8.133, 8.861], [2.143, 9.734, 5.935], [9.972, 4.703, 9.66], [5.533, 9.418, 12.254], [4.275, 8.03, 10.175], [10.301, 10.093, 10.921], [5.153, 6.782, 7.946], [8.458, 3.424, 8.086], [3.433, 5.546, 14.917], [2.932, 2.97, 9.0], [3.385, 10.267, 11.04], [5.375, 6.476, 6.349], [6.641, 6.558, 12.271], [8.534, 5.994, 7.845], [3.238, 8.17, 12.702], [9.028, 3.075, 6.588], [3.281, 4.134, 17.045], [9.16, 6.916, 10.92], [8.937, 9.77, 6.1], [0.909, 5.778, 11.459], [9.098, 7.178, 5.474], [3.725, 9.862, 5.494], [1.899, 6.135, 6.993], [9.027, 9.847, 9.959], [8.52, 4.809, 8.956], [7.944, 5.952, 11.429], [2.922, 4.879, 6.754], [5.168, 9.394, 6.118], [10.449, 7.977, 7.465], [7.599, 0.82, 15.06], [0.84, 8.941, 5.231], [6.715, 8.674, 9.487], [0.479, 8.643, 11.294], [8.602, 2.195, 15.286], [0.736, 1.644, 11.685], [6.382, 10.398, 5.685], [2.355, 1.893, 7.947], [0.302, 7.12, 10.708], [3.908, 2.182, 10.004], [6.205, 0.433, 12.197], [8.192, 1.866, 5.891], [3.618, 1.346, 11.373], [2.261, 3.598, 5.962], [1.26, 7.177, 9.361], [8.988, 4.465, 5.736], [0.599, 4.327, 10.743], [6.937, 5.504, 13.542], [3.938, 2.398, 24.344], [9.233, 0.825, 20.441], [2.649, 4.151, 24.714], [2.617, 2.118, 17.006], [1.272, 4.15, 23.244], [0.15, 9.4, 22.947], [7.93, 5.893, 22.753], [7.924, 9.395, 22.753], [1.306, 9.48, 14.674], [3.934, 9.398, 24.344], [7.094, 5.879, 18.816], [5.403, 5.899, 22.946], [5.088, 7.648, 24.765], [6.785, 4.223, 21.047], [2.676, 9.398, 22.761], [2.979, 2.316, 20.578], [1.136, 0.3, 17.327], [0.381, 4.284, 19.414], [9.55, 2.096, 17.998], [7.894, 7.647, 24.705], [4.083, 0.652, 20.748], [9.736, 5.98, 19.313], [1.271, 7.651, 23.246], [1.52, 4.189, 21.088], [2.643, 0.648, 24.715], [3.17, 9.43, 20.773], [1.578, 7.584, 21.12], [3.94, 5.898, 24.342], [6.845, 0.591, 21.189], [6.523, 4.15, 23.239], [1.476, 2.431, 19.002], [10.335, 7.651, 24.769], [5.09, 4.149, 24.766], [2.646, 7.651, 24.717], [1.726, 5.922, 19.105], [4.008, 4.056, 20.665], [9.183, 9.398, 24.336], [2.68, 5.902, 22.76], [0.152, 2.401, 22.948], [5.399, 9.4, 22.949], [4.36, 6.061, 19.0], [9.185, 2.399, 24.337], [2.656, 9.354, 17.444], [8.125, 9.516, 20.545], [5.086, 0.65, 24.768], [0.39, 0.611, 19.327], [7.893, 0.651, 24.701], [10.333, 0.649, 24.765], [0.331, 7.67, 19.525], [0.354, 4.479, 17.321], [7.896, 4.152, 24.714], [6.788, 7.494, 20.983], [6.516, 0.65, 23.236], [7.927, 2.407, 22.753], [5.608, 7.63, 19.281], [0.155, 5.901, 22.953], [10.337, 4.148, 24.767], [1.48, 0.748, 21.075], [1.27, 0.65, 23.244], [9.184, 5.897, 24.339], [8.805, 7.285, 16.93], [5.798, 4.61, 16.648], [6.519, 7.65, 23.235], [4.187, 7.7, 20.89], [3.076, 5.902, 20.64], [1.738, 9.442, 19.351], [9.275, 7.808, 20.853], [2.678, 2.396, 22.762], [8.171, 5.864, 20.626], [5.4, 2.4, 22.948], [7.796, 2.356, 20.627], [9.71, 9.395, 18.845], [3.823, 2.6, 15.203], [3.294, 8.07, 15.844], [3.654, 0.424, 16.756], [5.607, 0.582, 18.113], [9.236, 3.838, 20.441], [6.737, 2.317, 18.966], [0.788, 2.563, 15.865], [2.299, 8.094, 14.336], [5.748, 4.45, 13.935], [1.949, 5.865, 16.778], [6.449, 0.933, 16.159], [6.071, 7.362, 17.124], [8.568, 10.077, 15.325], [1.112, 7.882, 17.392], [4.511, 4.23, 15.393], [9.964, 9.245, 16.56], [7.288, 6.239, 14.939], [7.42, 6.22, 16.83], [0.088, 3.134, 11.731], [4.201, 9.127, 18.723], [9.663, 3.067, 16.533], [2.282, 1.809, 12.178], [6.839, 9.346, 19.036], [5.372, 4.073, 18.916], [1.172, 6.787, 14.589], [3.982, 2.206, 18.619]]}, "structure_after_r2SCAN": {"cell_angstrom": [10.5, 10.5, 30.0], "elements": "O O O O O O O O Si O Si O O O Si O Si O O Si O Si O O Si Si Si O O O Si O O O Si O Si O O O Si O O O O O O O O Si Si Si Si O Si O O O O Si O O Si O Si O Si O O O Si Si Hf O O Hf Hf O O O O Hf O O O O O Hf O Hf O O O O Hf O O Hf O Hf O Hf O O O O O O Hf O O O O Hf Hf Hf O Hf O O Hf O O O Hf O Hf O O O Hf Hf O O Hf O Hf O O O Hf O Hf O O O O Dy O O O W O Dy O O O O W Dy O W O O W O O Dy O O", "tags": "00101010110110110010100000011110010101010110100010100010111100111010101121212222121221211112112121121212221122221211212211212212212211211112121111111111111111111111111111", "positions_angstrom": [[5.346, 7.885, 5.55], [6.791, 5.822, 5.951], [6.806, 0.574, 10.596], [0.037, 2.566, 6.766], [8.694, 4.508, 16.399], [3.437, 4.273, 8.185], [8.398, 5.045, 12.491], [1.665, 0.792, 5.798], [4.169, 8.976, 11.457], [7.245, 0.766, 13.285], [1.586, 2.216, 6.56], [7.39, 5.182, 10.026], [10.245, 0.51, 12.34], [2.336, 8.826, 7.296], [7.482, 10.147, 9.434], [1.809, 3.666, 9.956], [7.77, 0.373, 6.399], [4.191, 5.452, 5.927], [0.737, 0.826, 10.246], [1.474, 7.513, 7.773], [4.963, 1.486, 12.254], [8.383, 5.905, 6.22], [7.542, 0.557, 7.994], [5.347, 9.317, 7.747], [9.937, 8.491, 6.01], [5.214, 8.133, 8.861], [2.143, 9.734, 5.935], [9.943, 4.676, 9.692], [5.536, 9.437, 12.185], [4.246, 8.041, 10.12], [10.298, 10.13, 10.921], [5.153, 6.782, 7.946], [8.458, 3.424, 8.086], [3.626, 5.587, 14.618], [2.932, 2.97, 9.0], [3.403, 10.305, 10.971], [5.375, 6.476, 6.349], [6.718, 6.664, 12.133], [8.534, 5.994, 7.845], [3.255, 8.113, 12.503], [9.028, 3.075, 6.588], [3.501, 4.165, 16.746], [9.186, 7.014, 10.709], [8.937, 9.77, 6.1], [0.888, 5.818, 11.433], [9.098, 7.178, 5.474], [3.725, 9.862, 5.494], [1.899, 6.135, 6.993], [9.008, 9.886, 9.984], [8.52, 4.809, 8.956], [7.981, 6.074, 11.255], [2.922, 4.879, 6.754], [5.168, 9.394, 6.118], [10.449, 7.977, 7.465], [7.809, 0.837, 14.838], [0.84, 8.941, 5.231], [6.724, 8.658, 9.474], [0.496, 8.682, 11.268], [8.839, 2.191, 14.967], [0.743, 1.667, 11.698], [6.382, 10.398, 5.685], [2.355, 1.893, 7.947], [0.331, 7.168, 10.662], [3.92, 2.222, 10.011], [6.214, 0.45, 12.119], [8.192, 1.866, 5.891], [3.63, 1.369, 11.366], [2.261, 3.598, 5.962], [1.316, 7.196, 9.352], [8.988, 4.465, 5.736], [0.597, 4.343, 10.758], [7.077, 5.562, 13.339], [4.309, 2.412, 23.989], [9.578, 0.852, 20.112], [3.02, 4.165, 24.359], [2.884, 2.126, 16.68], [1.644, 4.164, 22.89], [0.522, 9.414, 22.593], [8.302, 5.907, 22.399], [8.296, 9.409, 22.398], [1.418, 9.453, 14.475], [4.306, 9.412, 23.99], [7.422, 5.873, 18.497], [5.775, 5.913, 22.592], [5.46, 7.662, 24.411], [7.13, 4.241, 20.692], [3.048, 9.412, 22.407], [3.319, 2.339, 20.221], [1.422, 0.323, 17.0], [0.709, 4.304, 19.09], [9.823, 2.067, 17.64], [8.266, 7.66, 24.351], [4.436, 0.66, 20.318], [10.069, 6.003, 18.986], [1.643, 7.665, 22.891], [1.872, 4.204, 20.739], [3.015, 0.662, 24.361], [3.506, 9.44, 20.418], [1.947, 7.603, 20.762], [4.312, 5.912, 23.987], [7.192, 0.609, 20.831], [6.895, 4.163, 22.884], [1.784, 2.449, 18.662], [10.706, 7.664, 24.415], [5.462, 4.162, 24.412], [3.018, 7.665, 24.363], [2.051, 5.931, 18.76], [4.352, 4.068, 20.348], [9.554, 9.412, 23.982], [3.052, 5.916, 22.406], [0.524, 2.414, 22.593], [5.77, 9.414, 22.594], [4.697, 6.074, 18.691], [9.556, 2.413, 23.983], [2.939, 9.37, 17.123], [8.46, 9.532, 20.198], [5.458, 0.663, 24.414], [0.714, 0.638, 18.998], [8.265, 0.665, 24.347], [10.705, 0.663, 24.411], [0.661, 7.692, 19.198], [0.616, 4.455, 17.014], [8.268, 4.165, 24.36], [7.15, 7.51, 20.638], [6.888, 0.664, 22.882], [8.298, 2.421, 22.399], [5.931, 7.653, 18.961], [0.527, 5.915, 22.598], [10.709, 4.161, 24.413], [1.841, 0.769, 20.726], [1.641, 0.664, 22.889], [9.556, 5.911, 23.985], [9.108, 7.303, 16.62], [6.022, 4.676, 16.363], [6.89, 7.664, 22.881], [4.542, 7.724, 20.575], [3.421, 5.92, 20.297], [2.046, 9.472, 19.015], [9.632, 7.834, 20.528], [3.05, 2.41, 22.408], [8.518, 5.88, 20.293], [5.772, 2.414, 22.594], [8.148, 2.37, 20.285], [10.012, 9.424, 18.532], [4.06, 2.624, 14.916], [3.508, 8.05, 15.543], [3.939, 0.441, 16.477], [5.86, 0.611, 17.889], [9.581, 3.861, 20.116], [7.064, 2.328, 18.651], [1.042, 2.569, 15.517], [2.385, 8.043, 14.14], [5.927, 4.48, 13.68], [2.144, 5.866, 16.472], [6.689, 1.004, 15.95], [6.381, 7.409, 16.841], [8.753, 10.075, 15.073], [1.378, 7.902, 17.1], [4.7, 4.276, 15.15], [10.212, 9.275, 16.276], [7.511, 6.296, 14.69], [7.711, 6.243, 16.555], [0.121, 3.163, 11.773], [4.49, 9.102, 18.381], [9.922, 3.063, 16.191], [2.294, 1.806, 12.176], [7.142, 9.369, 18.721], [5.737, 4.091, 18.631], [1.265, 6.733, 14.412], [4.292, 2.282, 18.273]]}, "notes_on_the_results": {"known_limit": "Where our DFT code holds a lanthanide's 4f shell in the core, it uses pslibrary's PAW files with an added f projector. That projector was set by agreement with VASP, so a repeat in VASP isn't wholly independent. "}, "run_times": ["melt and quench of 2 cells with the learned potential PET-MAD, 64 runs (170 atoms): 2,054 to 5,430 s each on 4 vCPUs (AMD EPYC, Intel Xeon).", "r²SCAN relaxation in our DFT code, 128 runs (170 atoms): 115 to 960 s each on 16 vCPUs (AMD EPYC, Intel Xeon).", "HSE06 single point in our DFT code, 4 runs (170 atoms): 704 to 1,156 s each on 16 vCPUs (AMD EPYC, Intel Xeon)."]}